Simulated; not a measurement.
{"step": "Si–Si + HF → Si–F + H–Si", "site": "a vacancy of O", "place": "0.9 Å into the Si₀.₇₅Ge₀.₂₅ from interface 1, strained Si₀.₇₅Ge₀.₂₅(001) under SiO₂", "stack": "SiO₂ on strained Si₀.₇₅Ge₀.₂₅(001)", "series": ["the reactions of one O vacancy (at O208, a vacancy of O) in a stack of SiO₂ on strained Si₀.₇₅Ge₀.₂₅(001), by the reagent", "the step Si–Si + HF → Si–F + H–Si, at the O vacancy of amorphous SiO₂ in a stack of SiO₂ on strained Si₀.₇₅Ge₀.₂₅(001), by its depth at interface 1, strained Si₀.₇₅Ge₀.₂₅(001) under SiO₂", "Si–Si + HF → Si–F + H–Si, at the vacancy that O208 leaves in a stack of SiO₂ on Si(001) (model 3), and in stacks of the same bonding, by the channel's share of Ge"], "model": "The clean cell has 208 atoms and is 10.9 × 10.9 Å in the plane. It repeats 18 Å of Si₀.₇₅Ge₀.₂₅ and 12 Å of amorphous SiO₂, with no vacuum. In the plane the Si₀.₇₅Ge₀.₂₅ has r²SCAN's lattice constant of Si (a = 5.444 Å). The alloy is ordered, but its atoms that bond to the film's anions are all Si, and so are those that bear H. Its band edges are those of a 16-atom cell of another order, which in r²SCAN lay within 0.06 eV (about 10% of the gap) of the mean of six random 64-atom ones. The film is one small, fully bonded network of about 2.2 g/cm³, which stands in for the glass. The channel's atoms with one, two and three bonds to O number 2, 5 and 2 at interface 1, and 2, 5 and 0 at interface 2. The cell has the bonds of a model of SiO₂ on Si(001). That is one of 48 networks that were annealed by switching bonds under a model of springs, with six H atoms on chosen sorts of site. The learned potential PET-MAD relaxed the lowest, and r²SCAN chose among eight for a low energy, a clean gap, a small field in the channel and a usual density. The cell was aged until 47 anneals and pushes with PET-MAD proposed nothing that r²SCAN put 0.01 eV lower. r²SCAN then relaxed its atoms and its period. A real interface has many local structures, and this is only one. The disorder of so small a cell leaves a built-in field of about 0.5 V/nm in the film, in HSE06, which shifts its levels with depth. The alloy's order has two planes of pure Si and two of half Ge in turn, which a trend with depth will follow. The three planes beside interface 2 have no Ge.", "method": "Plane-wave PAW DFT in our DFT code, with waves that fade out about a cutoff of 510 eV and end at 561, the one k-point (¼, ¼, ¼) and 0.01 eV of Gaussian smearing. A model of springs sketched routes for this step, with its possible partners and the sides from which they meet. A learned potential followed those, and proposed 2 routes. The meta-GGA r²SCAN took a single point at each one's top, and relaxed the ends of each, with all atoms free in a fixed lattice. It ran a climbing-image nudged elastic band of five inner images on 2 of them, and the one with about the lowest top is given, with a preference for the named bonds and for low ends. The screened hybrid HSE06 then relaxed that route's ends and band again. The values in the double range-separated hybrid HISS are single points on HSE06's structures. The values in r²SCAN+rVV10 and the GGA RPBE are single points on r²SCAN's structures. The periodic images of each stage's fitted dipole are removed by this study's own model of layered dielectrics. Every functional's start, top and end were solved with a search for lower electronic states. This is one step at one site of one model, and another mechanism can be lower. The energies have no vibrations, tunnelling or temperature.", "known_errors": "Against 10 measured activation energies of H₂'s reaction with dangling bonds and of the H's loss, with zero-point terms, HSE06 was 0.35 eV off on average (16% of their size). That missed our marks, but beat predicting no change between like cases. The others' mean misses were: HISS 0.36 eV (17%), r²SCAN 0.39 eV (18%). At the Si and Ge of a channel, its barriers counted from H₂ in the gas were on average 0.33 eV too low (21%), and its energies to free an H atom 0.48 eV too high (18%). Some of the measured barriers count from H₂ dissolved in the oxide, which could move that first error by 0.1 eV (6%) either way. Those are all in Si, SiGe, SiC or SiO₂, and no other material's, passivant's or step's energy was checked. In 162 cases drawn at random, a wider search from another seed found a top over 0.1 eV lower in r²SCAN for 11, by up to 1.05 eV (65% of its barrier). In 124 cases, VASP's r²SCAN barrier on the same structures differed by 0.01 eV on average (0.9%). A site alone was relaxed once from the clean stack's structure, with no search for lower forms. ", "notes": ["In r²SCAN another route's start, with the reactants placed otherwise, lies 0.16 eV under this one's, so the barrier from there is that much higher."], "conventions": "The reaction energy is the end's less the start's. Each is this route's own local minimum, with the reactants or the products side by side, and their lowest form can lie well under it. Atoms keep their numbers in the clean stack, but for added ones and the site's own H, which follow those, and z runs across the layers. Each near atom is given in one periodic image, so a bond may cross the cell's edge. An IAO charge is an atom's charge in our DFT code's intrinsic atomic orbitals.", "bonds_in_HSE06": {"broken": ["Si98–Si99", "F209–H210"], "formed": ["Si98–F209", "Si99–H210"]}, "barrier_eV": {"HSE06": 0.8, "HISS": 0.88, "r²SCAN": 0.77, "r²SCAN+rVV10": 0.76, "RPBE": 0.81}, "reverse_barrier_eV": {"HSE06": 2.38, "HISS": 2.66, "r²SCAN": 2.4, "r²SCAN+rVV10": 2.37, "RPBE": 2.02}, "reaction_energy_eV": {"HSE06": -1.58, "HISS": -1.79, "r²SCAN": -1.64, "r²SCAN+rVV10": -1.61, "RPBE": -1.21}, "eV over the neutral site alone and HF in the gas": {"start": {"HSE06": 0.16, "HISS": 0.12, "r²SCAN": -0.03, "r²SCAN+rVV10": -0.18, "RPBE": 0.47}, "top": {"HSE06": 0.97, "HISS": 1.0, "r²SCAN": 0.74, "r²SCAN+rVV10": 0.58, "RPBE": 1.28}, "end": {"HSE06": -1.41, "HISS": -1.67, "r²SCAN": -1.66, "r²SCAN+rVV10": -1.79, "RPBE": -0.74}}, "agreement_of_the_functionals": {"spread_of_the_barrier": "0.12 eV, or 15% of HSE06's barrier", "all_give_the_reaction_energy_one_sign": true}, "paths": {"HSE06": {"distance_along_it_angstrom": [0.0, 0.83, 1.74, 2.56, 3.27, 3.9, 4.61], "uncorrected_energy_eV": [0.0, 0.06, 0.46, 0.8, -0.51, -1.38, -1.58], "lengths_angstrom": {"Si98–Si99": [2.6, 2.63, 2.82, 3.05, 3.2, 3.55, 3.71], "Si98–F209": [2.86, 2.74, 2.56, 2.05, 1.66, 1.61, 1.6], "Si99–H210": [2.56, 2.63, 2.36, 2.06, 1.54, 1.47, 1.47], "F209–H210": [0.93, 0.93, 0.93, 0.99, 1.56, 1.9, 2.09]}}, "r²SCAN": {"distance_along_it_angstrom": [0.0, 0.86, 1.74, 2.59, 3.31, 4.05, 4.69], "uncorrected_energy_eV": [0.0, 0.11, 0.43, 0.77, -0.59, -1.51, -1.64], "lengths_angstrom": {"Si98–Si99": [2.6, 2.66, 2.86, 3.05, 3.19, 3.59, 3.7], "Si98–F209": [2.84, 2.74, 2.78, 2.11, 1.67, 1.61, 1.61], "Si99–H210": [2.6, 2.6, 2.31, 2.04, 1.53, 1.47, 1.47], "F209–H210": [0.94, 0.93, 0.94, 1.01, 1.58, 1.95, 2.11]}}}, "hydrogen's_vibrations_in_r²SCAN": {"moving_atoms_with_all_others_held": ["H210"], "harmonic_modes_per_cm": {"start": [486, 644, 3633], "top": [535, 545, 2361], "end": [577, 749, 2231]}, "note": "The top's unstable mode needs atoms that are held here, so it isn't among these, and the top's zero-point term keeps a mode too many.", "zero_point_energy_to_add_eV": {"barrier": {"H": -0.082, "D": -0.058}, "reverse_barrier": {"H": -0.007, "D": -0.005}, "reaction_energy": {"H": -0.075, "D": -0.053}}}, "rates": {"about": "Estimates as (kT/h) exp(−barrier/kT), with any zero-point term above, and with no entropy or tunnelling. They are for atoms that already lie as at that end, so the supply of a reactant isn't in them. A barrier under 0.15 eV has none, nor has a path with no top between its ends, or an end that is held or that lies over a dip. The isotope ratio is from the harmonic partition functions of the modes above. An error of 0.1 eV is a factor of 18 at 125 °C, and of 6 at 400 °C.", "forward at 125 °C": {"log10_per_second": {"HSE06": 3.8, "HISS": 2.8, "r²SCAN": 4.2, "r²SCAN+rVV10": 4.3, "RPBE": 3.7}, "spread_in_decades": 1.5, "rate_over_that_with_D_for_every_moving_H": 2.0}, "forward at 400 °C": {"log10_per_second": {"HSE06": 7.8, "HISS": 7.2, "r²SCAN": 8.0, "r²SCAN+rVV10": 8.1, "RPBE": 7.7}, "spread_in_decades": 0.9, "rate_over_that_with_D_for_every_moving_H": 1.5}, "reverse at 125 °C": {"log10_per_second": {"HSE06": -17.1, "HISS": -20.7, "r²SCAN": -17.4, "r²SCAN+rVV10": -17.0, "RPBE": -12.6}, "spread_in_decades": 8.1, "rate_over_that_with_D_for_every_moving_H": 1.0}, "reverse at 400 °C": {"log10_per_second": {"HSE06": -4.6, "HISS": -6.7, "r²SCAN": -4.8, "r²SCAN+rVV10": -4.5, "RPBE": -1.9}, "spread_in_decades": 4.8, "rate_over_that_with_D_for_every_moving_H": 1.0}}, "electrons_in_HSE06": {"gap of Si₀.₇₅Ge₀.₂₅, eV": 0.91, "start": {"iao_charges": {"F209": -0.49, "H210": 0.47, "Si99": 0.54, "Si98": 0.61}}, "top": {"iao_charges": {"F209": -0.42, "H210": 0.39, "Si99": 0.38, "Si98": 0.79}}, "end": {"iao_charges": {"F209": -0.53, "H210": -0.14, "Si99": 0.73, "Si98": 1.1}}}, "ends_in_HSE06": {"start": [{"atom": "F209", "bonds_angstrom": {"H210": 0.933}}, {"atom": "H210", "bonds_angstrom": {"F209": 0.933}}, {"atom": "Si99", "bonds_angstrom": {"O190": 1.692, "Si92": 2.353, "Ge91": 2.389, "Si98": 2.595}, "bond_angles_degrees": [100.4, 104.7, 104.8, 108.9, 112.7, 124.0]}, {"atom": "Si98", "bonds_angstrom": {"O203": 1.655, "Ge95": 2.316, "Si90": 2.317, "Si99": 2.595}, "bond_angles_degrees": [96.7, 99.4, 106.5, 108.3, 113.0, 133.1]}], "end": [{"atom": "F209", "bonds_angstrom": {"Si98": 1.604}}, {"atom": "H210", "bonds_angstrom": {"Si99": 1.475}}, {"atom": "Si99", "bonds_angstrom": {"H210": 1.475, "O190": 1.634, "Si92": 2.326, "Ge91": 2.338}, "bond_angles_degrees": [99.3, 101.5, 108.6, 112.1, 115.6, 117.1]}, {"atom": "Si98", "bonds_angstrom": {"F209": 1.604, "O203": 1.634, "Ge95": 2.298, "Si90": 2.323}, "bond_angles_degrees": [99.8, 100.2, 108.9, 114.0, 114.2, 117.2]}]}, "near_atoms_in_HSE06_angstrom": {"start": {"H210": [-0.73, 0.44, 1.01], "F209": [-0.13, -0.28, 1.06], "Si99": [-0.93, 0.97, -1.49], "Si98": [1.11, -0.63, -1.48], "O190": [-1.69, 1.53, -0.08], "O108": [-0.6, -2.78, -1.12], "O200": [1.79, 2.11, 1.21], "O203": [2.02, -1.32, -0.28], "O166": [-1.4, -0.53, 3.38], "Si90": [0.09, -2.38, -2.61], "O183": [0.14, 1.74, 3.2], "O157": [0.28, -2.52, 2.82], "Si131": [-3.08, 2.15, 0.52], "Ge91": [-2.68, -0.02, -2.77], "Ge95": [2.81, 0.35, -2.71], "Si92": [-0.1, 2.71, -2.84], "Si117": [1.64, 2.22, 2.82], "O188": [2.79, -2.26, 1.98], "Si124": [-1.18, -2.15, 3.42], "Si126": [-0.54, 0.6, 4.14], "Si123": [3.29, -1.95, 0.49], "O191": [-4.19, 0.96, 0.58], "O204": [-2.69, 2.68, 2.0], "Si100": [1.05, 4.18, -1.46], "Ge103": [4.01, 1.76, -1.05], "Si127": [1.77, -3.08, 2.92], "Si81": [-1.37, -1.38, -4.19], "Si84": [1.36, 1.49, -4.21], "O152": [4.56, -0.93, 0.57], "O196": [-3.64, 3.44, -0.3], "Si85": [4.05, -1.28, -4.01]}, "top, those over 0.1 Å from the start": {"H210": [0.0, 0.0, 0.0], "F209": [0.65, -0.59, 0.46], "Si99": [-1.01, 1.04, -1.46], "Si98": [1.36, -0.88, -1.44], "O190": [-1.74, 1.69, -0.11], "O203": [2.5, -1.77, -0.66], "O166": [-1.32, -0.45, 3.12], "Si124": [-1.17, -2.07, 3.3], "Si126": [-0.57, 0.66, 4.03], "Si123": [3.55, -2.11, 0.51], "O152": [4.71, -0.98, 0.67], "O196": [-3.71, 3.47, -0.21]}, "end, those over 0.1 Å from the start": {"H210": [-0.22, 0.17, -1.43], "F209": [1.07, -0.55, 0.05], "Si99": [-1.25, 1.22, -1.58], "Si98": [1.62, -1.11, -1.35], "O190": [-1.75, 1.68, -0.09], "O203": [2.83, -2.07, -0.81], "O166": [-1.31, -0.43, 3.12], "O183": [0.15, 1.86, 3.2], "O157": [0.33, -2.45, 2.68], "Si131": [-3.09, 2.2, 0.62], "Ge91": [-2.82, 0.02, -2.84], "O188": [2.82, -2.25, 1.85], "Si124": [-1.13, -2.05, 3.26], "Si126": [-0.57, 0.68, 4.03], "Si123": [3.72, -2.22, 0.53], "O191": [-4.16, 0.98, 0.71], "O204": [-2.68, 2.74, 2.08], "Si127": [1.8, -3.05, 2.81], "O152": [4.8, -1.02, 0.71]}}, "other_routes_in_r²SCAN": ["Its top lies 0.14 eV over the given one's."], "run_times": ["r²SCAN relaxation in our DFT code (208 atoms): 37 s on 16 vCPUs (AMD EPYC).", "r²SCAN single point with a search for lower states in our DFT code, 5 runs (207 to 209 atoms): 87 to 491 s each on 16 vCPUs (AMD EPYC, Intel Xeon).", "sketches of the reaction's routes from a model of springs: 4 s on 2 vCPUs (Intel Xeon).", "searches for saddles and their ends with a learned potential, and not DFT (209 atoms): 58 s on one shared H100.", "r²SCAN single point in our DFT code, 2 runs (209 atoms): 31 s each on 16 vCPUs (AMD EPYC).", "r²SCAN relaxation of a reaction's end in our DFT code, 5 runs (207 to 209 atoms): 101 to 146 s each on 16 vCPUs (AMD EPYC, Intel Xeon).", "r²SCAN elastic band in our DFT code, 2 runs (209 atoms): 552 to 2,312 s each on 16 vCPUs (AMD EPYC, Intel Xeon).", "HSE06 relaxation in our DFT code (208 atoms): 221 s on 16 vCPUs (AMD EPYC).", "HSE06 single point with a search for lower states in our DFT code, 2 runs (207 to 208 atoms): 29 to 34 s each on one H100.", "HSE06 relaxation of a reaction's end in our DFT code, 2 runs (209 atoms): 273 to 614 s each on 16 vCPUs (Intel Xeon).", "HSE06 elastic band in our DFT code (209 atoms): 1,272 s on 32 vCPUs (AMD EPYC).", "HSE06 single point with a search for lower states in our DFT code, 3 runs (209 atoms): 397 to 637 s each on 32 vCPUs (AMD EPYC, AMD EPYC 9755).", "HSE06 relaxation of a reaction's end in our DFT code (207 atoms): 14 s on one H100.", "HISS single point with a search for lower states in our DFT code, 3 runs (209 atoms): 485 to 605 s each on 32 vCPUs (AMD EPYC).", "HISS single point with a search for lower states in our DFT code (208 atoms): 58 s on one H200.", "HISS single point with a search for lower states in our DFT code (207 atoms): 44 s on one H100.", "RPBE single point with a search for lower states in our DFT code, 5 runs (207 to 209 atoms): 51 to 274 s each on 16 vCPUs (AMD EPYC, Intel Xeon).", "r²SCAN+rVV10 single point with a search for lower states in our DFT code, 5 runs (207 to 209 atoms): 75 to 497 s each on 16 vCPUs (AMD EPYC, AMD EPYC 9755, Intel Xeon).", "r²SCAN displacements of hydrogen in our DFT code, 3 runs (209 atoms): 123 to 167 s each on 16 vCPUs (AMD EPYC, Intel Xeon)."]}